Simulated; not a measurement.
{"formula": "Nb2Ga3", "space_group": "Fdd2", "property": "plasma frequency and Fermi velocity", "method": {"name": "r²SCAN", "program": "The DFT code and BoltzTraP2 26.3.1", "known_error": "In our tests on 28 metals, its plasma frequencies missed the measured ones by 13% in the median and were mostly too high, most of all in the magnets Fe and FeSn, at 1.7 and 2.6 times the measured."}, "notes": ["BoltzTraP2 interpolated the bands from 560 irreducible k-points. The sums over the Fermi surface are at 300 K, without spin–orbit coupling. The plasma frequency is Drude's, unscreened. All electrons are taken to have one mean free path λ, which isn't calculated. Correlations that make electrons heavier are left out."], "structure": {"cell": {"a": 9.064, "b": 13.188, "c": 5.337}, "sites": [["Nb", "16b", 0.0648, 0.1964, 0], ["Ga", "8a", 0, 0, 0.1196], ["Ga", "16b", 0.0662, 0.1144, 0.5166]], "relaxed_in": "r²SCAN", "starting_structure": "a calculated one from the Alexandria database"}, "values": {"plasma_frequency_eV": 3.54, "rms_fermi_velocity_1e5_m_per_s": 4.09, "resistivity_times_mean_free_path_1e-16_ohm_m2": 16.5, "lowest_plasma_frequency_eV": 3.43, "highest_plasma_frequency_eV": 3.72, "resistivity_times_mean_free_path_along_best_axis_1e-16_ohm_m2": 15.2, "resistivity_times_mean_free_path_along_worst_axis_1e-16_ohm_m2": 17.6}, "ground_state": {"method": "r²SCAN", "program": "dft", "energy_above_hull_meV_per_atom": 40, "magnetic_order": "none"}, "notes_on_the_results": {"notes": ["The plasma frequency is 3.72 eV along a, 3.45 along b and 3.43 along c, with a root mean square of 3.54. On their own k-mesh, these sums have 0.46 states per eV and atom at the Fermi level.", "The resistivity times λ is 15.2 × 10⁻¹⁶ Ω m² along a, 16.8 along b and 17.6 along c, with a harmonic mean of 16.5."]}, "run_times": {"this_property": ["r²SCAN single point with band energies, 5 runs (10 atoms, 300 k-points): from 11 s (bands at 96 k-points) to 30 s (bands at 560 k-points) on 16 vCPUs (AMD EPYC), summing to 1.7 min.", "BoltzTraP2, band interpolation and Boltzmann transport, 3 runs (10 atoms): from 2 s (4 bands, 96 irreducible k-points) to 5 s (5 bands, 560 irreducible k-points) on 4 vCPUs (AMD EPYC), summing to 9 s.", "Together these used 28 vCPU-minutes."]}}